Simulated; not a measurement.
{"formula": "C12H4Cl4S4", "space_group": "P2_1/c", "property": "Bader charges", "method": {"name": "r²SCAN+rVV10, with Bader's analysis of the density", "program": "our DFT code", "known_error": "In our tests on over 100 crystals, our DFT code's and VASP's mean charges of an element differed by 0.01 e in the median, and by about 0.3 e at most, in perchlorates, where our DFT code's match a calculation with all the electrons."}, "notes": ["Sites are numbered by element in the order of the structure's list, and are given only where an element's atoms differ by 0.05 e or more.", "A Bader charge is not an oxidation state: in a salt it's usually smaller, and in an alloy it also counts how the atoms share the space.", "Our own script averages the atoms' charges, and gives any maximum of the density on a bond between two like atoms of a non-metal or metalloid to those atoms.", "The remaining notes are on the crystal's structure and ground state.", "In a crystal of molecules, the gap in r²SCAN+rVV10 was typically 35 to 45% narrower than by G₀W₀ in our tests."], "values": {"mean_charges_e": {"C": 0.0, "H": 0.12, "S": 0.1, "Cl": -0.22}, "charges_of_unlike_sites_e": {"C1": -0.09, "C2": -0.09, "C3": 0.07, "C4": 0.02, "C5": 0.07, "C6": 0.02}, "mean_basin_volumes_Å3": {"C": 9.9, "H": 5.6, "S": 22.9, "Cl": 28.4}}, "structure": {"cell": {"a": 4.12, "b": 13.883, "c": 12.149, "beta": 94.09}, "sites": [["C", "4e", 0.0389, 0.1357, 0.0868], ["C", "4e", 0.1474, 0.0643, 0.1642], ["C", "4e", 0.1453, 0.2309, 0.1039], ["C", "4e", 0.3498, 0.2437, 0.6952], ["C", "4e", 0.3524, 0.0919, 0.2558], ["C", "4e", 0.4508, 0.187, 0.2715], ["H", "4e", 0.3912, 0.7065, 0.157], ["H", "4e", 0.431, 0.17, 0.706], ["S", "4e", 0.0197, 0.5573, 0.6527], ["S", "4e", 0.258, 0.6109, 0.5216], ["Cl", "4e", 0.024, 0.1773, 0.5142], ["Cl", "4e", 0.4976, 0.0102, 0.3549]], "relaxed_in": "r²SCAN+rVV10", "starting_structure": "a measured one from the Crystallography Open Database"}, "ground_state": {"method": "r²SCAN+rVV10", "program": "our DFT code", "energy_above_hull_meV_per_atom": 248, "magnetic_order": "none"}, "run_times": {"this_property": ["Our DFT code, r²SCAN+rVV10 single point with Bader charges (48 atoms, 56 k-points): 25 s on 16 vCPUs (AMD EPYC)."]}}